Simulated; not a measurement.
{"formula": "CoRh6Ir", "space_group": "P4/mmm", "property": "altermagnetism and spin splitting", "method": {"name": "r²SCAN", "program": "dft", "known_error": "Its classing of a given order agreed with a second analysis for all 137 antiferromagnets in our tests, so it is as sure as the calculated order and structure."}, "notes": ["The values leave out spin–orbit coupling.", "The remaining notes are on the crystal's structure and ground state.", "r²SCAN puts the magnetic metals Cr, Fe and Co too low in energy beside many of their compounds, so one that has been made can seem unstable, most of all where that element is among its competing phases.", "A non-collinear magnetic order, of which none was calculated, may be lower.", "r²SCAN can give a metal moments that are too large, or that the real one lacks, and can choose the wrong order."], "values": {"is_altermagnet": false, "largest_spin_moment_within_a_sphere_μB": 2.2}, "structure": {"cell": {"a": 5.357, "c": 3.771}, "sites": [["Co", "1a", 0, 0, 0], ["Rh", "2f", 0, 0.5, 0], ["Rh", "4k", 0.2486, 0.2486, 0.5], ["Ir", "1c", 0.5, 0.5, 0]], "relaxed_in": "r²SCAN", "starting_structure": "a calculated one from the Alexandria database"}, "ground_state": {"method": "r²SCAN", "program": "dft", "energy_above_hull_meV_per_atom": 21, "magnetic_order": "antiferromagnetic"}, "notes_on_the_results": {"notes": ["In the calculated order, spins are parallel out to 3.77 Å, and opposed in all of the Co–Co pairs at 5.36 Å and in all at 6.55 Å. The real crystal's pattern can be another.", "It isn't an altermagnet, since a translation takes one spin's atoms to the other's, which makes the two spins' bands the same at every k-point. None of the orders that were searched is one."]}}